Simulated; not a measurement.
{"formula": "Mg3Ir2Cu", "space_group": "Cmmm", "property": "Bader charges", "method": {"name": "r²SCAN, with Bader's analysis of the density", "program": "our DFT code", "known_error": "In our tests on over 100 crystals, our DFT code's and VASP's mean charges of an element differed by 0.01 e in the median, and by about 0.3 e at most, in perchlorates, where our DFT code's match a calculation with all the electrons."}, "notes": ["A Bader charge is not an oxidation state: in a salt it's usually smaller, and in an alloy it also counts how the atoms share the space.", "Our own script averages the atoms' charges, and gives any maximum of the density on a bond between two like atoms of a non-metal or metalloid to those atoms.", "Electrons between the atoms, as in an electride, count as an atom's unless the density has a maximum there.", "The values leave out spin–orbit coupling."], "structure": {"cell": {"a": 4.297, "b": 12.942, "c": 3.188}, "sites": [["Mg", "2a", 0, 0, 0], ["Mg", "4i", 0, 0.3283, 0], ["Ir", "4j", 0, 0.1605, 0.5], ["Cu", "2c", 0.5, 0, 0.5]], "relaxed_in": "r²SCAN", "starting_structure": "a calculated one from the Alexandria database"}, "values": {"mean_charges_e": {"Mg": 1.6, "Ir": -2.03, "Cu": -0.75}, "mean_basin_volumes_Å3": {"Mg": 5.0, "Ir": 27.4, "Cu": 18.8}}, "ground_state": {"method": "r²SCAN", "program": "our DFT code", "energy_above_hull_meV_per_atom": 39, "magnetic_order": "none"}, "run_times": {"this_property": ["Our DFT code, r²SCAN single point with Bader charges (6 atoms, 972 k-points): 17 s on 4 vCPUs (AMD EPYC)."]}}